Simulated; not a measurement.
{"formula": "Ti3Ni3GeSi2", "space_group": "P-62m", "property": "plasma frequency and Fermi velocity", "method": {"name": "r²SCAN", "program": "The DFT code and BoltzTraP2 26.3.1", "known_error": "In our tests on 28 metals, its plasma frequencies missed the measured ones by 13% in the median and were mostly too high, most of all in the magnets Fe and FeSn, at 1.7 and 2.6 times the measured."}, "notes": ["BoltzTraP2 interpolated the bands from 351 irreducible k-points. The sums over the Fermi surface are at 300 K, without spin–orbit coupling. The plasma frequency is Drude's, unscreened. All electrons are taken to have one mean free path λ, which isn't calculated. Correlations that make electrons heavier are left out."], "structure": {"cell": {"a": 6.093, "c": 3.705}, "sites": [["Ti", "3f", 0.4296, 0, 0], ["Ni", "3g", 0.7448, 0, 0.5], ["Ge", "1a", 0, 0, 0], ["Si", "2d", "1/3", "2/3", 0.5]], "relaxed_in": "r²SCAN", "starting_structure": "a calculated one from the Open Quantum Materials Database"}, "values": {"plasma_frequency_eV": 1.81, "rms_fermi_velocity_1e5_m_per_s": 1.66, "resistivity_times_mean_free_path_1e-16_ohm_m2": 27.1, "lowest_plasma_frequency_eV": 1.55, "highest_plasma_frequency_eV": 2.25, "resistivity_times_mean_free_path_along_best_axis_1e-16_ohm_m2": 20.5, "resistivity_times_mean_free_path_along_worst_axis_1e-16_ohm_m2": 32.2}, "ground_state": {"method": "r²SCAN", "program": "dft", "energy_above_hull_meV_per_atom": 62, "magnetic_order": "none"}, "notes_on_the_results": {"notes": ["The plasma frequency is 1.55 eV in the ab plane and 2.25 along c, with a root mean square of 1.81. On their own k-mesh, these sums have 0.60 states per eV and atom at the Fermi level.", "The resistivity times λ is 32.2 × 10⁻¹⁶ Ω m² in the ab plane and 20.5 along c, with a harmonic mean of 27.1."]}, "run_times": {"this_property": ["r²SCAN single point with band energies, 2 runs (9 atoms, 539 k-points): 16 s (bands at 160 k-points) and 21 s (bands at 70 k-points) on 4 vCPUs (AMD EPYC).", "r²SCAN single point with band energies, 3 runs (9 atoms, 539 k-points): from 12 s (bands at 351 k-points) to 19 s (bands at 320 k-points) on 16 vCPUs (AMD EPYC), summing to 47 s.", "BoltzTraP2, band interpolation and Boltzmann transport, 3 runs (9 atoms): from 4 s (6 bands, 70 irreducible k-points) to 4 s (7 bands, 351 irreducible k-points) on 4 vCPUs (AMD EPYC), summing to 12 s.", "Together these used 16 vCPU-minutes."]}}